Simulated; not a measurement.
{"material": "amorphous Hf₀.₆La₀.₄O₁.₈ on 4H-SiC", "family": "amorphous insulators on GaN and silicon carbide", "design": {"channel": "4H-SiC", "host": "Hf", "guest": "La", "share": 0.4, "nitrogen": 0}, "what": "one periodic stack of amorphous Hf₀.₆La₀.₄O₁.₈ and 4H-SiC(0001), with two interfaces", "formula": "Hf18La12C120H24O66Si120", "method": "Quenched from the melt with the learned potential PET-MAD, and partly relaxed in r²SCAN with the channel's inner planes held. The barriers use this stack's line-up, HSE06 edges for the channel, and dielectric-dependent PBE0 edges for the vibrating glass. The channel is two mirrored halves, whose backs are capped with hydrogen and face each other across a gap.", "check_against_measurements": {"summary": "Barriers for holes were compared with 18 photoemission values from three groups, mostly of simple oxides on GaN. A change of insulator within one group's values was 0.63 eV off, against 1.03 eV for predicting no change, but among the metal oxides alone it was hardly better than predicting no change. Barriers for electrons failed the same check (1.6 eV off, no better than no change), and oxynitrides, the interface's own dipole and the other properties are unchecked.", "properties": {"barrier for holes": {"bar": "missed, with an error in a change of 0.63 eV, where 0.5 was allowed and predicting no change gives 1.03", "least_change_taken_as_resolved": "0.65 eV"}}, "failed": {"barrier for electrons": "an error in a change of 1.63 eV, against a bar of 0.50 and 1.60 for predicting no change"}}, "known_limit": "Against 12 measured cases on GaN and SiC, ten of this method's conduction edges were within about 0.8 eV, as often high as low. MgO's was about 3 eV too low, and that of an oxide of Al and Ti 1.5 eV too high. So a change in the barrier for electrons between insulators was no better than predicting none.", "caveats": ["By our own rule, a cell is partly crystallised if its cations' strongest Bragg peak is over half a perfect crystal's. Glassy ones have 0.15 to 0.4 of it, and some lie between.", "The hybrid's gaps of these glasses can miss those of real films by about 2 eV either way. Silica's is 9.9 eV against a measured 8.9 (Afanas'ev and Stesmans, 2000), and MgO's barriers on GaN are 2.3 eV for holes and 0.1 for electrons, against a measured 1.2 and 2.8 (Supardan and colleagues, 2019)."], "against_photoemission": "This very pair wasn't compared. In the check's HfO₂ on 4H-SiC, the insulator's conduction edge over the channel's valence edge is 0.23 eV above one group's measured value, and the barrier for holes is 0.57 eV above one group's measured value. This design may miss by another amount.", "quench_ps": 13.8, "partly_crystallised": false, "strongest_bragg_peak_of_the_cations": 0.368, "barriers_ev": {"electrons": 0.362, "holes": 2.334}, "r2scan_gap_at_one_k_point_ev": 2.901, "largest_force_left_ev_angstrom": 0.022, "structure_from_learned_potential": {"lattice_angstrom": [[9.228, 5.328, 0.0], [-9.228, 5.328, 0.0], [0.0, 0.0, 43.552]], "sites_fractional": [["Si", 0.9983, 0.4994, 0.6311], ["Si", 0.1672, 0.836, 0.6292], ["Si", 0.0008, 0.0082, 0.6281], ["Si", 0.1714, 0.3385, 0.6282], ["Si", 0.3364, 0.6711, 0.6296], ["Si", 0.3316, 0.167, 0.6294], ["Si", 0.5017, 0.4997, 0.6279], ["Si", 0.6675, 0.8334, 0.6297], ["Si", 0.5027, 0.0021, 0.6292], ["Si", 0.6689, 0.3357, 0.6299], ["Si", 0.833, 0.6644, 0.6294], ["Si", 0.8327, 0.1691, 0.629], ["C", 0.1663, 0.6674, 0.6163], ["C", 0.3344, 0.0013, 0.6153], ["C", 0.1697, 0.1706, 0.6138], ["C", 0.3375, 0.5058, 0.6146], ["C", 0.5016, 0.8357, 0.6148], ["C", 0.5004, 0.3318, 0.6151], ["C", 0.6683, 0.6673, 0.6147], ["C", 0.8319, 0.0018, 0.6149], ["C", 0.6665, 0.1689, 0.615], ["C", 0.8344, 0.4994, 0.6146], ["C", 0.0002, 0.8363, 0.6159], ["C", 0.0011, 0.3354, 0.6152], ["Si", 0.1662, 0.6665, 0.572], ["Si", 0.3335, 0.0002, 0.5715], ["Si", 0.1674, 0.1674, 0.571], ["Si", 0.3342, 0.5015, 0.5713], ["Si", 0.5002, 0.8336, 0.5715], ["Si", 0.5001, 0.3328, 0.5715], ["Si", 0.667, 0.6668, 0.5714], ["Si", 0.8328, 0.0003, 0.5715], ["Si", 0.6666, 0.1672, 0.5715], ["Si", 0.8334, 0.4994, 0.5716], ["Si", 0.9999, 0.8336, 0.5718], ["Si", 0.9998, 0.3338, 0.5717], ["C", 0.1667, 0.5, 0.5571], ["C", 0.3333, 0.8333, 0.5571], ["C", 0.1667, 1.0, 0.5571], ["C", 0.3333, 0.3333, 0.5571], ["C", 0.5, 0.6667, 0.5571], ["C", 0.5, 0.1667, 0.5571], ["C", 0.6667, 0.5, 0.5571], ["C", 0.8333, 0.8333, 0.5571], ["C", 0.6667, 1.0, 0.5571], ["C", 0.8333, 0.3333, 0.5571], ["C", 0.0, 0.6667, 0.5571], ["C", 0.0, 0.1667, 0.5571], ["Si", 0.1667, 0.5, 0.5136], ["Si", 0.3333, 0.8333, 0.5136], ["Si", 0.1667, 1.0, 0.5136], ["Si", 0.3333, 0.3333, 0.5136], ["Si", 0.5, 0.6667, 0.5136], ["Si", 0.5, 0.1667, 0.5136], ["Si", 0.6667, 0.5, 0.5136], ["Si", 0.8333, 0.8333, 0.5136], ["Si", 0.6667, 1.0, 0.5136], ["Si", 0.8333, 0.3333, 0.5136], ["Si", 0.0, 0.6667, 0.5136], ["Si", 0.0, 0.1667, 0.5136], ["C", 0.1667, 0.6667, 0.4991], ["C", 0.3333, 0.0, 0.4991], ["C", 0.1667, 0.1667, 0.4991], ["C", 0.3333, 0.5, 0.4991], ["C", 0.5, 0.8333, 0.4991], ["C", 0.5, 0.3333, 0.4991], ["C", 0.6667, 0.6667, 0.4991], ["C", 0.8333, 0.0, 0.4991], ["C", 0.6667, 0.1667, 0.4991], ["C", 0.8333, 0.5, 0.4991], ["C", 0.0, 0.8333, 0.4991], ["C", 0.0, 0.3333, 0.4991], ["Si", 0.1667, 0.6667, 0.4558], ["Si", 0.3333, 0.0, 0.4558], ["Si", 0.1667, 0.1667, 0.4558], ["Si", 0.3333, 0.5, 0.4558], ["Si", 0.5, 0.8333, 0.4558], ["Si", 0.5, 0.3333, 0.4558], ["Si", 0.6667, 0.6667, 0.4558], ["Si", 0.8333, 0.0, 0.4558], ["Si", 0.6667, 0.1667, 0.4558], ["Si", 0.8333, 0.5, 0.4558], ["Si", 0.0, 0.8333, 0.4558], ["Si", 0.0, 0.3333, 0.4558], ["C", 1.0, 0.5, 0.4415], ["C", 0.1667, 0.8333, 0.4415], ["C", 0.0, 0.0, 0.4415], ["C", 0.1667, 0.3333, 0.4415], ["C", 0.3333, 0.6667, 0.4415], ["C", 0.3333, 0.1667, 0.4415], ["C", 0.5, 0.5, 0.4415], ["C", 0.6667, 0.8333, 0.4415], ["C", 0.5, 1.0, 0.4415], ["C", 0.6667, 0.3333, 0.4415], ["C", 0.8333, 0.6667, 0.4415], ["C", 0.8333, 0.1667, 0.4415], ["Si", 1.0, 0.5, 0.398], ["Si", 0.1667, 0.8333, 0.398], ["Si", 0.0, 0.0, 0.398], ["Si", 0.1667, 0.3333, 0.398], ["Si", 0.3333, 0.6667, 0.398], ["Si", 0.3333, 0.1667, 0.398], ["Si", 0.5, 0.5, 0.398], ["Si", 0.6667, 0.8333, 0.398], ["Si", 0.5, 1.0, 0.398], ["Si", 0.6667, 0.3333, 0.398], ["Si", 0.8333, 0.6667, 0.398], ["Si", 0.8333, 0.1667, 0.398], ["C", 0.1667, 0.6667, 0.3835], ["C", 0.3333, 0.0, 0.3835], ["C", 0.1667, 0.1667, 0.3835], ["C", 0.3333, 0.5, 0.3835], ["C", 0.5, 0.8333, 0.3835], ["C", 0.5, 0.3333, 0.3835], ["C", 0.6667, 0.6667, 0.3835], ["C", 0.8333, 0.0, 0.3835], ["C", 0.6667, 0.1667, 0.3835], ["C", 0.8333, 0.5, 0.3835], ["C", 0.0, 0.8333, 0.3835], ["C", 0.0, 0.3333, 0.3835], ["H", 0.1667, 0.6667, 0.3589], ["H", 0.3333, 0.0, 0.3589], ["H", 0.1667, 0.1667, 0.3589], ["H", 0.3333, 0.5, 0.3589], ["H", 0.5, 0.8333, 0.3589], ["H", 0.5, 0.3333, 0.3589], ["H", 0.6667, 0.6667, 0.3589], ["H", 0.8333, 0.0, 0.3589], ["H", 0.6667, 0.1667, 0.3589], ["H", 0.8333, 0.5, 0.3589], ["H", 0.0, 0.8333, 0.3589], ["H", 0.0, 0.3333, 0.3589], ["Si", 0.9973, 0.4964, 0.001], ["Si", 0.1688, 0.8359, 0.9993], ["Si", 0.9999, 0.0051, 0.0023], ["Si", 0.1672, 0.3371, 0.0006], ["Si", 0.3323, 0.6701, 0.9987], ["Si", 0.3319, 0.1669, 0.0], ["Si", 0.4993, 0.5022, 0.9979], ["Si", 0.6689, 0.8356, 0.9996], ["Si", 0.5032, 0.0024, 0.9994], ["Si", 0.6625, 0.3326, 0.9988], ["Si", 0.8329, 0.6676, 0.9993], ["Si", 0.8317, 0.1665, 0.0002], ["C", 0.1648, 0.6672, 0.014], ["C", 0.3355, 0.0014, 0.0139], ["C", 0.1676, 0.1701, 0.015], ["C", 0.3341, 0.5036, 0.0136], ["C", 0.5014, 0.8349, 0.0135], ["C", 0.4978, 0.3351, 0.0137], ["C", 0.6668, 0.6677, 0.0134], ["C", 0.8316, 0.0012, 0.0152], ["C", 0.6669, 0.1686, 0.0142], ["C", 0.8311, 0.5006, 0.0137], ["C", 0.0002, 0.835, 0.0137], ["C", 0.9988, 0.3313, 0.0149], ["Si", 0.1666, 0.6669, 0.0576], ["Si", 0.334, 0.0003, 0.0576], ["Si", 0.1673, 0.1677, 0.0582], ["Si", 0.3338, 0.5008, 0.0573], ["Si", 0.5003, 0.8335, 0.0574], ["Si", 0.4996, 0.3339, 0.0573], ["Si", 0.6664, 0.6665, 0.0573], ["Si", 0.8326, 0.0001, 0.0583], ["Si", 0.6665, 0.167, 0.0576], ["Si", 0.8326, 0.5002, 0.0575], ["Si", 0.9999, 0.8331, 0.0577], ["Si", 0.9997, 0.3327, 0.0581], ["C", 0.1667, 0.5, 0.0721], ["C", 0.3333, 0.8333, 0.0721], ["C", 0.1667, 1.0, 0.0721], ["C", 0.3333, 0.3333, 0.0721], ["C", 0.5, 0.6667, 0.0721], ["C", 0.5, 0.1667, 0.0721], ["C", 0.6667, 0.5, 0.0721], ["C", 0.8333, 0.8333, 0.0721], ["C", 0.6667, 1.0, 0.0721], ["C", 0.8333, 0.3333, 0.0721], ["C", 0.0, 0.6667, 0.0721], ["C", 0.0, 0.1667, 0.0721], ["Si", 0.1667, 0.5, 0.1156], ["Si", 0.3333, 0.8333, 0.1156], ["Si", 0.1667, 1.0, 0.1156], ["Si", 0.3333, 0.3333, 0.1156], ["Si", 0.5, 0.6667, 0.1156], ["Si", 0.5, 0.1667, 0.1156], ["Si", 0.6667, 0.5, 0.1156], ["Si", 0.8333, 0.8333, 0.1156], ["Si", 0.6667, 1.0, 0.1156], ["Si", 0.8333, 0.3333, 0.1156], ["Si", 0.0, 0.6667, 0.1156], ["Si", 0.0, 0.1667, 0.1156], ["C", 0.1667, 0.6667, 0.1301], ["C", 0.3333, 0.0, 0.1301], ["C", 0.1667, 0.1667, 0.1301], ["C", 0.3333, 0.5, 0.1301], ["C", 0.5, 0.8333, 0.1301], ["C", 0.5, 0.3333, 0.1301], ["C", 0.6667, 0.6667, 0.1301], ["C", 0.8333, 0.0, 0.1301], ["C", 0.6667, 0.1667, 0.1301], ["C", 0.8333, 0.5, 0.1301], ["C", 0.0, 0.8333, 0.1301], ["C", 0.0, 0.3333, 0.1301], ["Si", 0.1667, 0.6667, 0.1734], ["Si", 0.3333, 0.0, 0.1734], ["Si", 0.1667, 0.1667, 0.1734], ["Si", 0.3333, 0.5, 0.1734], ["Si", 0.5, 0.8333, 0.1734], ["Si", 0.5, 0.3333, 0.1734], ["Si", 0.6667, 0.6667, 0.1734], ["Si", 0.8333, 0.0, 0.1734], ["Si", 0.6667, 0.1667, 0.1734], ["Si", 0.8333, 0.5, 0.1734], ["Si", 0.0, 0.8333, 0.1734], ["Si", 0.0, 0.3333, 0.1734], ["C", 1.0, 0.5, 0.1878], ["C", 0.1667, 0.8333, 0.1878], ["C", 0.0, 0.0, 0.1878], ["C", 0.1667, 0.3333, 0.1878], ["C", 0.3333, 0.6667, 0.1878], ["C", 0.3333, 0.1667, 0.1878], ["C", 0.5, 0.5, 0.1878], ["C", 0.6667, 0.8333, 0.1878], ["C", 0.5, 1.0, 0.1878], ["C", 0.6667, 0.3333, 0.1878], ["C", 0.8333, 0.6667, 0.1878], ["C", 0.8333, 0.1667, 0.1878], ["Si", 1.0, 0.5, 0.2312], ["Si", 0.1667, 0.8333, 0.2312], ["Si", 0.0, 0.0, 0.2312], ["Si", 0.1667, 0.3333, 0.2312], ["Si", 0.3333, 0.6667, 0.2312], ["Si", 0.3333, 0.1667, 0.2312], ["Si", 0.5, 0.5, 0.2312], ["Si", 0.6667, 0.8333, 0.2312], ["Si", 0.5, 1.0, 0.2312], ["Si", 0.6667, 0.3333, 0.2312], ["Si", 0.8333, 0.6667, 0.2312], ["Si", 0.8333, 0.1667, 0.2312], ["C", 0.1667, 0.6667, 0.2457], ["C", 0.3333, 0.0, 0.2457], ["C", 0.1667, 0.1667, 0.2457], ["C", 0.3333, 0.5, 0.2457], ["C", 0.5, 0.8333, 0.2457], ["C", 0.5, 0.3333, 0.2457], ["C", 0.6667, 0.6667, 0.2457], ["C", 0.8333, 0.0, 0.2457], ["C", 0.6667, 0.1667, 0.2457], ["C", 0.8333, 0.5, 0.2457], ["C", 0.0, 0.8333, 0.2457], ["C", 0.0, 0.3333, 0.2457], ["H", 0.1667, 0.6667, 0.2703], ["H", 0.3333, 0.0, 0.2703], ["H", 0.1667, 0.1667, 0.2703], ["H", 0.3333, 0.5, 0.2703], ["H", 0.5, 0.8333, 0.2703], ["H", 0.5, 0.3333, 0.2703], ["H", 0.6667, 0.6667, 0.2703], ["H", 0.8333, 0.0, 0.2703], ["H", 0.6667, 0.1667, 0.2703], ["H", 0.8333, 0.5, 0.2703], ["H", 0.0, 0.8333, 0.2703], ["H", 0.0, 0.3333, 0.2703], ["O", 0.6009, 0.0237, 0.831], ["O", 0.4838, 0.8973, 0.9019], ["O", 0.8305, 0.6436, 0.6663], ["La", 0.9397, 0.2006, 0.8575], ["O", 0.9443, 0.8297, 0.7097], ["O", 0.247, 0.9398, 0.7263], ["O", 0.1738, 0.3887, 0.8411], ["Hf", 0.839, 0.5143, 0.6982], ["O", 0.3242, 0.1629, 0.668], ["O", 0.166, 0.3364, 0.9623], ["O", 0.9875, 0.8358, 0.7682], ["O", 0.5142, 0.0051, 0.9613], ["O", 0.351, 0.3683, 0.7236], ["Hf", 0.9603, 0.9218, 0.8072], ["O", 0.0329, 0.2125, 0.9069], ["O", 0.9488, 0.581, 0.7395], ["O", 0.3154, 0.1562, 0.9624], ["O", 0.2339, 0.6872, 0.7293], ["O", 0.4024, 0.2253, 0.7717], ["O", 0.2713, 0.0634, 0.8656], ["O", 0.3438, 0.6874, 0.6679], ["O", 0.8246, 0.1598, 0.962], ["O", 0.1836, 0.3508, 0.6649], ["O", 0.6541, 0.4956, 0.7188], ["Hf", 0.932, 0.3222, 0.9284], ["La", 0.5908, 0.8864, 0.7827], ["O", 0.8345, 0.6751, 0.9603], ["O", 0.0871, 0.9783, 0.9163], ["O", 0.9863, 0.4948, 0.6691], ["O", 0.6898, 0.8494, 0.9614], ["O", 0.8782, 0.733, 0.8975], ["La", 0.6406, 0.4562, 0.9223], ["Hf", 0.8703, 0.9218, 0.7393], ["O", 0.5063, 0.0011, 0.6674], ["O", 0.3921, 0.7052, 0.8198], ["O", 0.5002, 0.4858, 0.6656], ["La", 0.0419, 0.6513, 0.9248], ["La", 0.6456, 0.7709, 0.8599], ["O", 0.0931, 0.59, 0.7895], ["La", 0.3315, 0.886, 0.8408], ["O", 0.0134, 0.0353, 0.665], ["O", 0.1317, 0.1289, 0.8012], ["O", 0.806, 0.0503, 0.7199], ["O", 0.3189, 0.8951, 0.7833], ["Hf", 0.4284, 0.0726, 0.7548], ["O", 0.6166, 0.118, 0.7736], ["O", 0.9876, 0.4743, 0.9641], ["O", 0.1751, 0.8414, 0.9618], ["Hf", 0.6568, 0.9918, 0.929], ["O", 0.7419, 0.4051, 0.7831], ["O", 0.9305, 0.9737, 0.852], ["O", 0.8393, 0.4349, 0.9111], ["O", 0.9975, 0.0173, 0.9646], ["Hf", 0.9208, 0.4084, 0.7679], ["O", 0.5027, 0.509, 0.9602], ["La", 0.0375, 0.288, 0.7032], ["O", 0.3693, 0.4516, 0.7896], ["O", 0.519, 0.5593, 0.8817], ["Hf", 0.4796, 0.3293, 0.697], ["O", 0.6604, 0.8224, 0.6668], ["O", 0.1, 0.363, 0.7648], ["O", 0.7299, 0.7371, 0.8131], ["O", 0.879, 0.3025, 0.8132], ["O", 0.3304, 0.6766, 0.9616], ["Hf", 0.8704, 0.8531, 0.9345], ["Hf", 0.2304, 0.5134, 0.8054], ["La", 0.356, 0.3028, 0.8528], ["O", 0.1787, 0.8513, 0.6679], ["Hf", 0.1276, 0.7553, 0.7594], ["Hf", 0.1676, 0.1832, 0.9343], ["La", 0.5278, 0.661, 0.7017], ["Hf", 0.6661, 0.2283, 0.8144], ["O", 0.5607, 0.3058, 0.8372], ["O", 0.5251, 0.1826, 0.716], ["O", 0.6509, 0.3282, 0.9619], ["La", 0.3435, 0.9971, 0.9242], ["O", 0.116, 0.489, 0.9091], ["O", 0.8443, 0.9917, 0.7814], ["O", 0.6695, 0.339, 0.6686], ["O", 0.1838, 0.8043, 0.8856], ["O", 0.7545, 0.8978, 0.9057], ["Hf", 0.0588, 0.8947, 0.8721], ["La", 0.6299, 0.536, 0.7769], ["O", 0.0951, 0.1089, 0.73], ["O", 0.0733, 0.8366, 0.8291], ["Hf", 0.6739, 0.1166, 0.7015], ["O", 0.3422, 0.2967, 0.9083], ["La", 0.3465, 0.5479, 0.9229], ["O", 0.8235, 0.1738, 0.6666], ["O", 0.6635, 0.7513, 0.7469], ["Hf", 0.3287, 0.8304, 0.697], ["O", 0.5093, 0.9272, 0.7245], ["Hf", 0.2306, 0.2591, 0.7654], ["O", 0.7672, 0.1631, 0.9016], ["O", 0.8321, 0.3184, 0.7227], ["Hf", 0.1229, 0.9881, 0.6949]]}, "structure_after_r2scan": {"lattice_angstrom": [[9.228, 5.328, 0.0], [-9.228, 5.328, 0.0], [0.0, 0.0, 43.552]], "sites_fractional": [["Si", 0.9983, 0.4975, 0.6309], ["Si", 0.1668, 0.8341, 0.629], ["Si", 0.0003, 0.0062, 0.6284], ["Si", 0.171, 0.3369, 0.6284], ["Si", 0.3358, 0.6693, 0.6294], ["Si", 0.3308, 0.165, 0.6295], ["Si", 0.5012, 0.498, 0.6281], ["Si", 0.6666, 0.8312, 0.6301], ["Si", 0.5021, 0.0002, 0.6291], ["Si", 0.6688, 0.3344, 0.6298], ["Si", 0.833, 0.6628, 0.6295], ["Si", 0.8322, 0.1668, 0.6289], ["C", 0.1659, 0.6659, 0.6162], ["C", 0.334, 0.9998, 0.6153], ["C", 0.1688, 0.1689, 0.614], ["C", 0.337, 0.504, 0.6146], ["C", 0.5014, 0.8343, 0.6148], ["C", 0.4998, 0.3303, 0.6152], ["C", 0.6679, 0.6657, 0.615], ["C", 0.8315, 0.9997, 0.615], ["C", 0.6663, 0.1675, 0.6151], ["C", 0.8342, 0.4981, 0.6146], ["C", 0.9998, 0.8349, 0.6159], ["C", 0.0006, 0.3334, 0.6153], ["Si", 0.1662, 0.6662, 0.5719], ["Si", 0.3335, 0.0, 0.5716], ["Si", 0.1673, 0.1671, 0.5712], ["Si", 0.3342, 0.5012, 0.5714], ["Si", 0.5003, 0.8334, 0.5716], ["Si", 0.4999, 0.3324, 0.5715], ["Si", 0.6669, 0.6666, 0.5716], ["Si", 0.8327, 0.9997, 0.5716], ["Si", 0.6665, 0.1669, 0.5715], ["Si", 0.8333, 0.4991, 0.5715], ["Si", 0.9998, 0.8334, 0.5718], ["Si", 0.9997, 0.3333, 0.5718], ["C", 0.1667, 0.5, 0.5571], ["C", 0.3333, 0.8333, 0.5571], ["C", 0.1667, 1.0, 0.5571], ["C", 0.3333, 0.3333, 0.5571], ["C", 0.5, 0.6667, 0.5571], ["C", 0.5, 0.1667, 0.5571], ["C", 0.6667, 0.5, 0.5571], ["C", 0.8333, 0.8333, 0.5571], ["C", 0.6667, 1.0, 0.5571], ["C", 0.8333, 0.3333, 0.5571], ["C", 0.0, 0.6667, 0.5571], ["C", 0.0, 0.1667, 0.5571], ["Si", 0.1667, 0.5, 0.5136], ["Si", 0.3333, 0.8333, 0.5136], ["Si", 0.1667, 1.0, 0.5136], ["Si", 0.3333, 0.3333, 0.5136], ["Si", 0.5, 0.6667, 0.5136], ["Si", 0.5, 0.1667, 0.5136], ["Si", 0.6667, 0.5, 0.5136], ["Si", 0.8333, 0.8333, 0.5136], ["Si", 0.6667, 1.0, 0.5136], ["Si", 0.8333, 0.3333, 0.5136], ["Si", 0.0, 0.6667, 0.5136], ["Si", 0.0, 0.1667, 0.5136], ["C", 0.1667, 0.6667, 0.4991], ["C", 0.3333, 0.0, 0.4991], ["C", 0.1667, 0.1667, 0.4991], ["C", 0.3333, 0.5, 0.4991], ["C", 0.5, 0.8333, 0.4991], ["C", 0.5, 0.3333, 0.4991], ["C", 0.6667, 0.6667, 0.4991], ["C", 0.8333, 0.0, 0.4991], ["C", 0.6667, 0.1667, 0.4991], ["C", 0.8333, 0.5, 0.4991], ["C", 0.0, 0.8333, 0.4991], ["C", 0.0, 0.3333, 0.4991], ["Si", 0.1667, 0.6667, 0.4558], ["Si", 0.3333, 0.0, 0.4558], ["Si", 0.1667, 0.1667, 0.4558], ["Si", 0.3333, 0.5, 0.4558], ["Si", 0.5, 0.8333, 0.4558], ["Si", 0.5, 0.3333, 0.4558], ["Si", 0.6667, 0.6667, 0.4558], ["Si", 0.8333, 0.0, 0.4558], ["Si", 0.6667, 0.1667, 0.4558], ["Si", 0.8333, 0.5, 0.4558], ["Si", 0.0, 0.8333, 0.4558], ["Si", 0.0, 0.3333, 0.4558], ["C", 1.0, 0.5, 0.4415], ["C", 0.1667, 0.8333, 0.4415], ["C", 0.0, 0.0, 0.4415], ["C", 0.1667, 0.3333, 0.4415], ["C", 0.3333, 0.6667, 0.4415], ["C", 0.3333, 0.1667, 0.4415], ["C", 0.5, 0.5, 0.4415], ["C", 0.6667, 0.8333, 0.4415], ["C", 0.5, 1.0, 0.4415], ["C", 0.6667, 0.3333, 0.4415], ["C", 0.8333, 0.6667, 0.4415], ["C", 0.8333, 0.1667, 0.4415], ["Si", 1.0, 0.5, 0.398], ["Si", 0.1667, 0.8333, 0.398], ["Si", 0.0, 0.0, 0.398], ["Si", 0.1667, 0.3333, 0.398], ["Si", 0.3333, 0.6667, 0.398], ["Si", 0.3333, 0.1667, 0.398], ["Si", 0.5, 0.5, 0.398], ["Si", 0.6667, 0.8333, 0.398], ["Si", 0.5, 1.0, 0.398], ["Si", 0.6667, 0.3333, 0.398], ["Si", 0.8333, 0.6667, 0.398], ["Si", 0.8333, 0.1667, 0.398], ["C", 0.1667, 0.6667, 0.3835], ["C", 0.3333, 0.0, 0.3835], ["C", 0.1667, 0.1667, 0.3835], ["C", 0.3333, 0.5, 0.3835], ["C", 0.5, 0.8333, 0.3835], ["C", 0.5, 0.3333, 0.3835], ["C", 0.6667, 0.6667, 0.3835], ["C", 0.8333, 0.0, 0.3835], ["C", 0.6667, 0.1667, 0.3835], ["C", 0.8333, 0.5, 0.3835], ["C", 0.0, 0.8333, 0.3835], ["C", 0.0, 0.3333, 0.3835], ["H", 0.1667, 0.6667, 0.3589], ["H", 0.3333, 0.0, 0.3589], ["H", 0.1667, 0.1667, 0.3589], ["H", 0.3333, 0.5, 0.3589], ["H", 0.5, 0.8333, 0.3589], ["H", 0.5, 0.3333, 0.3589], ["H", 0.6667, 0.6667, 0.3589], ["H", 0.8333, 0.0, 0.3589], ["H", 0.6667, 0.1667, 0.3589], ["H", 0.8333, 0.5, 0.3589], ["H", 0.0, 0.8333, 0.3589], ["H", 0.0, 0.3333, 0.3589], ["Si", 0.9964, 0.4941, 0.0012], ["Si", 0.1678, 0.8338, 0.9995], ["Si", 0.9986, 0.0024, 0.0023], ["Si", 0.1663, 0.3345, 0.0006], ["Si", 0.3318, 0.668, 0.9989], ["Si", 0.3307, 0.1644, 0.0006], ["Si", 0.4984, 0.4996, 0.9982], ["Si", 0.668, 0.8339, 0.9997], ["Si", 0.5023, 0.0006, 0.9996], ["Si", 0.6618, 0.3303, 0.9992], ["Si", 0.8323, 0.666, 0.9996], ["Si", 0.8307, 0.1646, 0.0002], ["C", 0.1641, 0.6652, 0.014], ["C", 0.3347, 0.9994, 0.0141], ["C", 0.1662, 0.1678, 0.0151], ["C", 0.3332, 0.5013, 0.0136], ["C", 0.5007, 0.8332, 0.0136], ["C", 0.4971, 0.333, 0.0139], ["C", 0.6659, 0.666, 0.0134], ["C", 0.8312, 0.9996, 0.0151], ["C", 0.6663, 0.1668, 0.0144], ["C", 0.8306, 0.499, 0.0138], ["C", 0.9996, 0.8335, 0.0139], ["C", 0.9983, 0.3295, 0.0149], ["Si", 0.1663, 0.6664, 0.0575], ["Si", 0.3339, 0.9998, 0.0576], ["Si", 0.1668, 0.1672, 0.0582], ["Si", 0.3335, 0.5002, 0.0573], ["Si", 0.5002, 0.8332, 0.0573], ["Si", 0.4994, 0.3334, 0.0574], ["Si", 0.6662, 0.6663, 0.0573], ["Si", 0.8325, 1.0, 0.0581], ["Si", 0.6665, 0.1666, 0.0576], ["Si", 0.8325, 0.4999, 0.0575], ["Si", 0.9998, 0.8328, 0.0576], ["Si", 0.9996, 0.3322, 0.058], ["C", 0.1667, 0.5, 0.0721], ["C", 0.3333, 0.8333, 0.0721], ["C", 0.1667, 1.0, 0.0721], ["C", 0.3333, 0.3333, 0.0721], ["C", 0.5, 0.6667, 0.0721], ["C", 0.5, 0.1667, 0.0721], ["C", 0.6667, 0.5, 0.0721], ["C", 0.8333, 0.8333, 0.0721], ["C", 0.6667, 1.0, 0.0721], ["C", 0.8333, 0.3333, 0.0721], ["C", 0.0, 0.6667, 0.0721], ["C", 0.0, 0.1667, 0.0721], ["Si", 0.1667, 0.5, 0.1156], ["Si", 0.3333, 0.8333, 0.1156], ["Si", 0.1667, 1.0, 0.1156], ["Si", 0.3333, 0.3333, 0.1156], ["Si", 0.5, 0.6667, 0.1156], ["Si", 0.5, 0.1667, 0.1156], ["Si", 0.6667, 0.5, 0.1156], ["Si", 0.8333, 0.8333, 0.1156], ["Si", 0.6667, 1.0, 0.1156], ["Si", 0.8333, 0.3333, 0.1156], ["Si", 0.0, 0.6667, 0.1156], ["Si", 0.0, 0.1667, 0.1156], ["C", 0.1667, 0.6667, 0.1301], ["C", 0.3333, 0.0, 0.1301], ["C", 0.1667, 0.1667, 0.1301], ["C", 0.3333, 0.5, 0.1301], ["C", 0.5, 0.8333, 0.1301], ["C", 0.5, 0.3333, 0.1301], ["C", 0.6667, 0.6667, 0.1301], ["C", 0.8333, 0.0, 0.1301], ["C", 0.6667, 0.1667, 0.1301], ["C", 0.8333, 0.5, 0.1301], ["C", 0.0, 0.8333, 0.1301], ["C", 0.0, 0.3333, 0.1301], ["Si", 0.1667, 0.6667, 0.1734], ["Si", 0.3333, 0.0, 0.1734], ["Si", 0.1667, 0.1667, 0.1734], ["Si", 0.3333, 0.5, 0.1734], ["Si", 0.5, 0.8333, 0.1734], ["Si", 0.5, 0.3333, 0.1734], ["Si", 0.6667, 0.6667, 0.1734], ["Si", 0.8333, 0.0, 0.1734], ["Si", 0.6667, 0.1667, 0.1734], ["Si", 0.8333, 0.5, 0.1734], ["Si", 0.0, 0.8333, 0.1734], ["Si", 0.0, 0.3333, 0.1734], ["C", 1.0, 0.5, 0.1878], ["C", 0.1667, 0.8333, 0.1878], ["C", 0.0, 0.0, 0.1878], ["C", 0.1667, 0.3333, 0.1878], ["C", 0.3333, 0.6667, 0.1878], ["C", 0.3333, 0.1667, 0.1878], ["C", 0.5, 0.5, 0.1878], ["C", 0.6667, 0.8333, 0.1878], ["C", 0.5, 1.0, 0.1878], ["C", 0.6667, 0.3333, 0.1878], ["C", 0.8333, 0.6667, 0.1878], ["C", 0.8333, 0.1667, 0.1878], ["Si", 1.0, 0.5, 0.2312], ["Si", 0.1667, 0.8333, 0.2312], ["Si", 0.0, 0.0, 0.2312], ["Si", 0.1667, 0.3333, 0.2312], ["Si", 0.3333, 0.6667, 0.2312], ["Si", 0.3333, 0.1667, 0.2312], ["Si", 0.5, 0.5, 0.2312], ["Si", 0.6667, 0.8333, 0.2312], ["Si", 0.5, 1.0, 0.2312], ["Si", 0.6667, 0.3333, 0.2312], ["Si", 0.8333, 0.6667, 0.2312], ["Si", 0.8333, 0.1667, 0.2312], ["C", 0.1667, 0.6667, 0.2457], ["C", 0.3333, 0.0, 0.2457], ["C", 0.1667, 0.1667, 0.2457], ["C", 0.3333, 0.5, 0.2457], ["C", 0.5, 0.8333, 0.2457], ["C", 0.5, 0.3333, 0.2457], ["C", 0.6667, 0.6667, 0.2457], ["C", 0.8333, 0.0, 0.2457], ["C", 0.6667, 0.1667, 0.2457], ["C", 0.8333, 0.5, 0.2457], ["C", 0.0, 0.8333, 0.2457], ["C", 0.0, 0.3333, 0.2457], ["H", 0.1667, 0.6667, 0.2703], ["H", 0.3333, 0.0, 0.2703], ["H", 0.1667, 0.1667, 0.2703], ["H", 0.3333, 0.5, 0.2703], ["H", 0.5, 0.8333, 0.2703], ["H", 0.5, 0.3333, 0.2703], ["H", 0.6667, 0.6667, 0.2703], ["H", 0.8333, 0.0, 0.2703], ["H", 0.6667, 0.1667, 0.2703], ["H", 0.8333, 0.5, 0.2703], ["H", 0.0, 0.8333, 0.2703], ["H", 0.0, 0.3333, 0.2703], ["O", 0.6118, 0.0199, 0.8314], ["O", 0.4821, 0.9064, 0.9013], ["O", 0.8317, 0.6417, 0.6663], ["La", 0.9325, 0.1847, 0.8572], ["O", 0.9436, 0.8214, 0.71], ["O", 0.2478, 0.9339, 0.7263], ["O", 0.1715, 0.3767, 0.8419], ["Hf", 0.8425, 0.512, 0.6976], ["O", 0.324, 0.1593, 0.6682], ["O", 0.1648, 0.3312, 0.9622], ["O", 0.9936, 0.8284, 0.7676], ["O", 0.5127, 0.0026, 0.9615], ["O", 0.3582, 0.3656, 0.7247], ["Hf", 0.9634, 0.909, 0.8066], ["O", 0.0386, 0.2137, 0.9064], ["O", 0.9558, 0.5742, 0.7389], ["O", 0.312, 0.1517, 0.9631], ["O", 0.2427, 0.6848, 0.7293], ["O", 0.4032, 0.2167, 0.7716], ["O", 0.2708, 0.0502, 0.8652], ["O", 0.3424, 0.6841, 0.6677], ["O", 0.8237, 0.1569, 0.9619], ["O", 0.1846, 0.3492, 0.6652], ["O", 0.6575, 0.4891, 0.719], ["Hf", 0.9324, 0.3192, 0.9283], ["La", 0.5899, 0.8776, 0.7837], ["O", 0.8343, 0.6739, 0.9606], ["O", 0.0808, 0.9706, 0.9156], ["O", 0.9867, 0.4912, 0.6688], ["O", 0.6881, 0.8472, 0.9614], ["O", 0.8693, 0.7255, 0.8969], ["La", 0.6329, 0.4441, 0.9226], ["Hf", 0.8675, 0.9122, 0.7394], ["O", 0.5046, 0.998, 0.6674], ["O", 0.3924, 0.6948, 0.8208], ["O", 0.5002, 0.4829, 0.6659], ["La", 0.0364, 0.6464, 0.9258], ["La", 0.6574, 0.7504, 0.8601], ["O", 0.0955, 0.5809, 0.7894], ["La", 0.3421, 0.8808, 0.8435], ["O", 0.0127, 0.0304, 0.6655], ["O", 0.1342, 0.1178, 0.8011], ["O", 0.8054, 0.0416, 0.72], ["O", 0.3246, 0.888, 0.7838], ["Hf", 0.4298, 0.0642, 0.7549], ["O", 0.6178, 0.1107, 0.774], ["O", 0.9856, 0.4699, 0.9643], ["O", 0.1727, 0.8377, 0.962], ["Hf", 0.6543, 0.9894, 0.9289], ["O", 0.7457, 0.3988, 0.7831], ["O", 0.9312, 0.9614, 0.8516], ["O", 0.8366, 0.429, 0.9115], ["O", 0.9956, 0.0119, 0.9643], ["Hf", 0.9238, 0.4018, 0.7673], ["O", 0.4999, 0.5037, 0.9604], ["La", 0.0338, 0.2748, 0.7026], ["O", 0.3668, 0.4396, 0.791], ["O", 0.5143, 0.5429, 0.8829], ["Hf", 0.482, 0.3243, 0.6967], ["O", 0.6573, 0.8197, 0.6673], ["O", 0.0991, 0.352, 0.7649], ["O", 0.7337, 0.7229, 0.8123], ["O", 0.8826, 0.2971, 0.8138], ["O", 0.3318, 0.6732, 0.9617], ["Hf", 0.8657, 0.8477, 0.9342], ["Hf", 0.2291, 0.5024, 0.8065], ["La", 0.3532, 0.2901, 0.8529], ["O", 0.1772, 0.8467, 0.6678], ["Hf", 0.1339, 0.7472, 0.7597], ["Hf", 0.1644, 0.175, 0.9345], ["La", 0.5201, 0.6545, 0.7016], ["Hf", 0.67, 0.2229, 0.8143], ["O", 0.5588, 0.2941, 0.837], ["O", 0.5265, 0.1776, 0.7162], ["O", 0.6494, 0.3232, 0.9623], ["La", 0.3421, 0.9986, 0.9248], ["O", 0.1161, 0.4888, 0.9102], ["O", 0.8447, 0.98, 0.7818], ["O", 0.6697, 0.3372, 0.6685], ["O", 0.1812, 0.7938, 0.8865], ["O", 0.7468, 0.8906, 0.9055], ["Hf", 0.0589, 0.8821, 0.8718], ["La", 0.6234, 0.5195, 0.7752], ["O", 0.0952, 0.1015, 0.7301], ["O", 0.0737, 0.823, 0.8291], ["Hf", 0.6735, 0.1097, 0.7015], ["O", 0.3439, 0.2722, 0.9087], ["La", 0.3423, 0.5408, 0.9237], ["O", 0.8227, 0.1689, 0.6666], ["O", 0.6593, 0.7428, 0.7468], ["Hf", 0.3294, 0.8287, 0.6964], ["O", 0.5098, 0.9228, 0.7245], ["Hf", 0.2299, 0.2499, 0.7656], ["O", 0.7697, 0.1589, 0.9015], ["O", 0.8327, 0.3106, 0.7225], ["Hf", 0.1211, 0.9802, 0.695]]}, "definitions": "The barrier for holes is the channel's valence edge less the insulator's, and that for electrons is the insulator's conduction edge less the channel's. By our own rule, the glass's valence edge passes over one filled level for every 20 anions, which in oxides usually puts it 0.2 to 0.7 eV under the highest, and with nitrogen can put it further. Its conduction edge passes over up to as many empty levels that are spread over fewer than ten atoms.", "run_times": ["r²SCAN and HSE06 on the channel's crystal (8 atoms): 8 s on 16 vCPUs (Intel Xeon).", "melt, quench and vibrations of the glass with PET-MAD, 6 runs (98 atoms): 1,473 to 1,861 s each on 4 vCPUs (AMD EPYC).", "r²SCAN relaxation of the glass in the DFT code, 6 runs (98 atoms): 194 to 507 s each on 16 vCPUs (AMD EPYC, Intel Xeon).", "levels of the glass in the DFT code, once with HSE06 and twice with dielectric-dependent PBE0, 6 runs (98 atoms): 481 to 1,260 s each on 16 vCPUs (AMD EPYC, Intel Xeon).", "melt and quench of the insulator on the channel with PET-MAD, 10 runs (264 atoms): 728 to 1,392 s each on 16 vCPUs (AMD EPYC, Intel Xeon).", "r²SCAN relaxation of the stack in the DFT code, 10 runs (360 atoms): 222 to 858 s each on 16 vCPUs (AMD EPYC, Intel Xeon)."]}